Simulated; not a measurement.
{"film": "amorphous In–Zn oxide (In:Zn = 1:3)", "defect": "one added H", "method": "Plane-wave PAW DFT in VASP 6.6.1, with the potentials In_d, Ga_d_GW, Zn, O and H, at 450 eV, in a periodic amorphous cell of about 72 metal atoms, made self-consistent at the one k-point (¼, ¼, ¼). Each run begins with a rough one in PBEsol, which in a charged cell gives a BRMIX warning, as it starts from neutral atoms. Every run is a single point at a structure that r²SCAN relaxed in our DFT code, in a cell that a learned potential had quenched. A defect's structure is a minimum from a search about one site. It needn't be the lowest there, nor its charge the stable one. The cell has one defect for about 100 O, and a uniform background cancels any charge. Its O are matched to the perfect film's by the least movement, which also names any vacant site, and a distance from the defect is from the nearest of that site and its H. The O K edge is the absorption of X-rays by one O's 1s electron, in the dipole approximation, as the mean of three polarisations. The cell is made self-consistent, without spin, with a whole 1s electron or half of one taken from that O and from the cell, in the meta-GGA r²SCAN or LAK. With that density held, the empty levels are found at four special k-points. A line's energy is its level, plus the cost in total energy of the whole hole in the same functional, plus one constant for each method, which puts crystalline ZnO's highest peak at 537.6 eV, the median of seven published spectra, which span 1.1 eV. Lines are Gaussians, 1 eV wide at half height, and there are no vibrations or excitations of a second electron. Everything is for 528 to 548 eV. The edge is where the cross-section first reaches 0.25 Mb, the mean energy is weighted by it, and a peak is a maximum that stands out by 3% of the highest. An initial-state shift is the depth of r²SCAN's 1s level with no hole, less the mean in the perfect cell. For that, the levels of the half of the atoms that lie furthest from the defect are aligned with the perfect cell's. The O is the hydroxyl's, or at a vacancy the one within 4 Å whose level the vacancy changes most, up or down. It's compared with the O at the same site of the perfect film. A film's spectrum would be the mean over all its O. The initial-state shifts aren't corrected for the charged defect's periodic images or background. In, Ga and Zn count as bonded to O within 2.65, 2.35 and 2.5 Å, and to H within 2.45, 2.2 and 2.25, and H to O within 1.3.", "film's_making": "The film is modelled by 7 cubic, periodic and stoichiometric cells of 153 atoms, with no surface and no hydrogen of their own. A learned potential cooled each from a melt, at 30 K/ps from 1,900 to 700 K, at no pressure. Most compositions were cooled more slowly, but those like this one then tend to crystallise. 3 more of this film's cells were dropped for beginning to crystallise. r²SCAN relaxed the cells to zero pressure, though a cube keeps a shear stress of about 1 GPa, and aged them: it put a vacancy (neutral, and +2) or a proton at each O, or a hydride beside each metal atom, relaxed, undid that and relaxed again, and kept any form that was over 0.04 eV lower with no O–O or metal–metal bond. A wider search can still find lower ones. A sputtered or ALD film isn't made so, and its structure may differ.", "known_errors": "At three sites in r²SCAN with a whole hole, a 3×3×3 mesh in place of the four k-points changed the cross-section by 1% on average, and moved the edge and peaks by at most 0.1 eV, though a faint peak can come or go. No larger cell was tried, and no second code has repeated a spectrum.", "lab_check": "Six measured peaks of crystalline β-Ga₂O₃, In₂O₃ and Mg(OH)₂ were compared with our nearest ones. On the scale that we had fixed beforehand, from the highest peaks of ZnO and MgO, r²SCAN's with a whole hole were 1.0 eV off on average, or 30% of the peaks' spacing, which misses our bar of 15%. That matched different peaks of MgO, so after seeing the spectra we set the scale here on ZnO alone. On it the miss is 0.5 eV (15%) with a whole hole in either functional, which is no fresh test. Half a hole does as well on the oxides, but gives no separate first peak in the hydroxide. The heights weren't checked, and we found no measured spectrum of a film like these or of a defect.", "series": "O K edges: added H atoms in amorphous In–Zn oxide (In:Zn = 1:3)", "cell": {"name": "cell 2, site 113", "atoms_with_no_defect": "In18 Zn54 O81", "side_Å": 12.27, "film's_density_g/cm³": 6.03}, "charge": "+1", "hydrogen_is": "a hydroxyl", "atoms_within_4_Å_of_the_defect_or_described_below,_by_their_numbers_in_this_cell,_xyz_in_Å": "H 153: 0.00 0.00 0.00; O 85: -0.33 0.83 0.44; O 81: 0.80 -1.28 -0.89; Zn 42: -0.53 0.52 2.38; In 11: -1.94 1.46 -0.87; Zn 23: 1.81 1.68 0.80; Zn 27: 1.98 -0.01 -1.67; Zn 38: 1.41 -2.11 0.72; O 107: 0.30 -1.36 2.25; Zn 44: -1.54 -1.88 1.62; O 73: 1.73 1.96 -1.33; Zn 70: -2.21 -1.85 -1.38; O 113: -0.93 1.52 -2.69; O 134: 1.25 1.36 2.80; O 125: -3.16 -0.21 -1.31; Zn 47: -0.20 -0.06 -3.54; O 124: -0.91 -1.76 -2.97; O 136: -3.04 -0.76 1.78; O 140: -1.96 -3.11 0.14; In 7: 0.79 -2.89 -2.34; O 152: -1.26 3.54 -0.89; O 151: 3.30 -1.70 1.14; O 77: -3.45 1.75 0.55; Zn 41: -0.16 3.86 0.75", "O": "atom 85", "is": "a hydroxyl's O", "neighbours_(and_how_many_O_each_metal_has)": "Zn at 1.98 Å (4 O), In at 2.17 Å (5 O), Zn at 2.33 Å (5 O); H at 0.996 Å", "from_the_defect_Å": 1.0, "in_the_perfect_film": "Zn at 1.90 Å (4 O), Zn at 2.04 Å (5 O), In at 2.09 Å (5 O), Zn at 2.22 Å (5 O)", "moved_from_there_Å": 0.62, "initial-state_shift_in_r²SCAN_eV": 1.1, "of_which_the_change_from_the_perfect_film_eV": 1.13, "absorption_in_the_perfect_film": {"cross-section_in_Mb_at_every_0.5_eV_from_528_eV": {"r²SCAN, whole hole": "0.00 0.00 0.00 0.00 0.00 0.02 0.07 0.19 0.40 0.66 0.97 1.07 0.92 0.72 0.59 0.55 0.55 0.60 0.65 0.70 0.72 0.72 0.74 0.71 0.70 0.68 0.58 0.51 0.47 0.42 0.40 0.39 0.39 0.39 0.37 0.34 0.35 0.34 0.31 0.30 0.31", "r²SCAN, half a hole": "0.00 0.00 0.00 0.00 0.02 0.06 0.13 0.26 0.43 0.69 0.98 1.09 0.99 0.81 0.69 0.61 0.61 0.69 0.77 0.80 0.82 0.87 0.87 0.89 0.91 0.81 0.71 0.66 0.58 0.52 0.50 0.51 0.52 0.46 0.42 0.42 0.42 0.39 0.36 0.35 0.36", "LAK, whole hole": "0.00 0.00 0.00 0.00 0.01 0.03 0.09 0.22 0.44 0.72 1.00 1.03 0.85 0.66 0.54 0.52 0.53 0.58 0.62 0.68 0.70 0.70 0.72 0.70 0.68 0.66 0.56 0.49 0.46 0.41 0.39 0.38 0.38 0.38 0.36 0.34 0.34 0.34 0.30 0.29 0.31"}, "peaks_in_eV_(and_Mb)": {"r²SCAN, whole hole": "533.4 (1.07), 538.9 (0.74)", "r²SCAN, half a hole": "533.5 (1.09), 539.9 (0.92)", "LAK, whole hole": "533.3 (1.06), 539.0 (0.72)"}, "edge_eV": {"r²SCAN, whole hole": 531.66, "r²SCAN, half a hole": 531.48, "LAK, whole hole": 531.57}, "mean_energy_eV": {"r²SCAN, whole hole": 538.52, "r²SCAN, half a hole": 538.69, "LAK, whole hole": 538.48}}, "absorption_with_the_defect": {"cross-section_in_Mb_at_every_0.5_eV_from_528_eV": {"r²SCAN, whole hole": "0.00 0.00 0.00 0.00 0.00 0.00 0.00 0.00 0.01 0.03 0.10 0.25 0.51 0.86 1.12 1.06 0.75 0.57 0.61 0.67 0.87 1.34 1.70 1.37 0.86 0.72 0.67 0.56 0.49 0.47 0.46 0.44 0.42 0.38 0.33 0.30 0.30 0.30 0.28 0.28 0.31", "r²SCAN, half a hole": "0.00 0.00 0.00 0.00 0.00 0.00 0.00 0.01 0.02 0.07 0.15 0.27 0.46 0.77 1.03 1.00 0.75 0.60 0.54 0.56 0.65 0.78 0.97 1.31 1.53 1.47 1.21 0.96 0.79 0.70 0.67 0.63 0.57 0.51 0.44 0.40 0.37 0.35 0.33 0.35 0.37", "LAK, whole hole": "0.00 0.00 0.00 0.00 0.00 0.00 0.00 0.00 0.01 0.03 0.08 0.22 0.48 0.82 1.10 1.09 0.81 0.58 0.59 0.68 0.85 1.28 1.67 1.39 0.86 0.67 0.67 0.57 0.48 0.45 0.44 0.44 0.42 0.38 0.34 0.30 0.28 0.29 0.28 0.27 0.29"}, "peaks_in_eV_(and_Mb)": {"r²SCAN, whole hole": "535.1 (1.14), 539.0 (1.70)", "r²SCAN, half a hole": "535.2 (1.07), 540.1 (1.54)", "LAK, whole hole": "535.2 (1.14), 539.0 (1.68)"}, "edge_eV": {"r²SCAN, whole hole": 533.5, "r²SCAN, half a hole": 533.43, "LAK, whole hole": 533.57}, "mean_energy_eV": {"r²SCAN, whole hole": 539.34, "r²SCAN, half a hole": 539.93, "LAK, whole hole": 539.34}}, "change_from_the_perfect_film_eV": {"edge": {"r²SCAN, whole hole": 1.84, "r²SCAN, half a hole": 1.96, "LAK, whole hole": 2.0}, "mean energy": {"r²SCAN, whole hole": 0.81, "r²SCAN, half a hole": 1.24, "LAK, whole hole": 0.86}}, "run_times": ["r²SCAN ground state, with core levels and field gradients, in VASP, 2 runs (153 to 154 atoms): 330 to 429 s each on 16 vCPUs (AMD EPYC, Intel Xeon).", "r²SCAN single point with a core hole, and its absorption at that density, in VASP, 2 runs (153 to 154 atoms): 944 to 1,511 s each on 16 vCPUs (AMD EPYC).", "r²SCAN single point with half a core hole, and its absorption at that density, in VASP, 2 runs (153 to 154 atoms): 1,269 to 1,423 s each on 16 vCPUs (AMD EPYC, Intel Xeon).", "LAK single point with a core hole, and its absorption at that density, in VASP, 2 runs (153 to 154 atoms): 1,243 to 1,729 s each on 16 vCPUs (AMD EPYC, Intel Xeon).", "LAK ground state, with core levels and field gradients, in VASP, 2 runs (153 to 154 atoms): 454 to 546 s each on 16 vCPUs (Intel Xeon)."]}